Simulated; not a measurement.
{"series": "Hf0.75Zr0.25O2 with 2 X on cation sites and 2 anion vacancies, in a cell of 32 formula units, stress-free", "what_changes": "the element X", "about": "These values are gathered from the members' own records, and the series may have further members that aren't given here. A pair of members is compared in the methods that have both. The methods disagree on it if two put it in opposite orders, each by more than any stated margin, and it's otherwise too close to tell if one is within that margin. Signs are counted likewise. A percentage is null where the mean size is within the margin. Agreement between methods doesn't show that they're right.", "quantities": [{"quantity": "the monoclinic (P2₁/c) phase's energy over the polar phase's, in meV per formula unit"}, {"quantity": "the tetragonal (P4₂/nmc) phase's energy over the polar phase's, in meV per formula unit"}, {"quantity": "the polar phase's gap, in eV", "methods_and_checks": ["DFT, from structures that the learned potential PET-MAD proposed. Each semilocal functional has its own relaxations, and any other method is a single point on those of r²SCAN+rVV10. The gap counts a defect's level. The nearest checks against measurements follow. The HSE06 gap, against a film of Hf0.5Zr0.5O2: 6% too high on 1 value (mark 10%). This met our marks."], "agreement": {"margin": 0.03, "all methods": {"on_each_pair's_order": {"agree": 4, "disagree": 0, "too_close_to_tell": 2}}, "r²SCAN against r²SCAN+rVV10": {"on_each_pair's_order": {"agree": 4, "disagree": 0, "too_close_to_tell": 2}, "mean_difference": 0.0475, "mean_absolute_difference_as_percent_of_the_mean_size": 1.2}, "PBEsol against r²SCAN+rVV10": {"on_each_pair's_order": {"agree": 4, "disagree": 0, "too_close_to_tell": 2}, "mean_difference": -0.458, "mean_absolute_difference_as_percent_of_the_mean_size": 11.2}, "LDA against r²SCAN+rVV10": {"on_each_pair's_order": {"agree": 4, "disagree": 0, "too_close_to_tell": 2}, "mean_difference": -0.482, "mean_absolute_difference_as_percent_of_the_mean_size": 11.8}, "HSE06 against r²SCAN+rVV10": {"on_each_pair's_order": {"agree": 4, "disagree": 0, "too_close_to_tell": 2}, "mean_difference": 1.12, "mean_absolute_difference_as_percent_of_the_mean_size": 27.3}}}, {"quantity": "the barrier to uniform reversal by the tetragonal structure, in meV per formula unit"}, {"quantity": "the barrier to uniform reversal across the cation planes, in meV per formula unit"}, {"quantity": "the barrier on the lowest free path found, in meV per formula unit"}, {"quantity": "the polarisation that reverses by the tetragonal structure, in μC/cm²", "methods_and_checks": ["DFT, from structures that the learned potential PET-MAD proposed. Each semilocal functional has its own relaxations, and any other method is a single point on those of r²SCAN+rVV10. The nearest checks against measurements follow, for r²SCAN+rVV10. The polarisation by the tetragonal route, against spontaneous ones inferred from Y-doped HfO2 films: 12% off on 3 values (mark 20%). This met our marks. That polarisation, against √3 times the remanent one of (111) HfO2 films with Ce, Y or Zr: 2.1 times as large on 5 values (mark 20%); the changes are 46% off; 2 of 2 go the right way. This missed our marks. A remanent value counts only the part of a film that is polar and switches."], "agreement": {"margin": 0.3, "all methods": {"on_each_pair's_order": {"agree": 3, "disagree": 0}}, "r²SCAN against r²SCAN+rVV10": {"on_each_pair's_order": {"agree": 3, "disagree": 0}, "mean_difference": -1.27, "mean_absolute_difference_as_percent_of_the_mean_size": 2.9}, "PBEsol against r²SCAN+rVV10": {"on_each_pair's_order": {"agree": 3, "disagree": 0}, "mean_difference": 0.567, "mean_absolute_difference_as_percent_of_the_mean_size": 1.3}, "LDA against r²SCAN+rVV10": {"on_each_pair's_order": {"agree": 1, "disagree": 0}, "mean_difference": 2.3, "mean_absolute_difference_as_percent_of_the_mean_size": 5.1}}}, {"quantity": "the polarisation that reverses across the cation planes, in μC/cm²", "methods_and_checks": ["DFT, from structures that the learned potential PET-MAD proposed. Each semilocal functional has its own relaxations, and any other method is a single point on those of r²SCAN+rVV10. The nearest checks against measurements follow, for r²SCAN+rVV10. The polarisation by the tetragonal route, against spontaneous ones inferred from Y-doped HfO2 films: 12% off on 3 values (mark 20%). This met our marks. That polarisation, against √3 times the remanent one of (111) HfO2 films with Ce, Y or Zr: 2.1 times as large on 5 values (mark 20%); the changes are 46% off; 2 of 2 go the right way. This missed our marks. A remanent value counts only the part of a film that is polar and switches."], "agreement": {"margin": 0.3, "all methods": {"on_each_pair's_order": {"agree": 6, "disagree": 0}}, "r²SCAN against r²SCAN+rVV10": {"on_each_pair's_order": {"agree": 6, "disagree": 0}, "mean_difference": 1.12, "mean_absolute_difference_as_percent_of_the_mean_size": 1.8}, "PBEsol against r²SCAN+rVV10": {"on_each_pair's_order": {"agree": 6, "disagree": 0}, "mean_difference": 0.05, "mean_absolute_difference_as_percent_of_the_mean_size": 0.7}, "LDA against r²SCAN+rVV10": {"on_each_pair's_order": {"agree": 6, "disagree": 0}, "mean_difference": 0.0, "mean_absolute_difference_as_percent_of_the_mean_size": 0.2}}}]}